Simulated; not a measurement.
{"material": "amorphous SiO₂/largely crystalline HfO₂ with an oxide layer of 75% Ce and 25% Ac", "family": "dipole layers between amorphous silica and largely crystalline hafnia", "design": {"dopant": "Ac", "codopant": "Ce", "share": 75}, "added_cations_1e14_per_cm2": {"Ac": 1.81, "Ce": 5.44}, "method": "Learned potentials made this structure. NEP89 quenched the two films, and PET-MAD relaxed them, and then, with every mass set to 25 u, melted the middle of the stack at 5000 K, held it at 3200 K for 4.5 ps, cooled it to 1400 K in 9 ps and then to 100 K, and relaxed it. r²SCAN at 500 eV (PAW, Γ point, dipole correction) then relaxed it for up to 12 steps, towards 0.12 eV/Å. Atoms tagged 0 stayed where the potentials put them, and those tagged 2 moved as one body. The undoped stacks' and crystalline oxides' values were calculated beforehand in the DFT code, with the same PAW files. A threshold shift is the vacuum step of a blank, which is the same stack with a layer of HfO₂, less this stack's.", "check_against_measurements": "This method missed its check: for six elements, differences between mean shifts were 0.32 V off, where 0.25 was allowed and predicting no change gives 0.44. That supports a large change's direction, and not its size. The other quantities are unchecked. No measured shift was compared for Ac. No measured shift was compared for Ce.", "limits": "There is no silicon channel, gate metal or fixed charge, and the layer was put at the interface by hand. The potentials have no explicit long-range electrostatics. PET-MAD's energies favour large dipoles more than r²SCAN's do, so it probably exaggerates differences between layers. The slab's free faces can set its gap. The melt's height is fixed by an assumed volume for each oxide, which the added thickness mostly repeats.", "note": "This is one small glass. Its step scatters from glass to glass by 0.6 to 1.2 V, depending on the layer, so only the mean of many is a prediction. A state's shares are as the DFT code divides it among the atoms, and another division would give other shares.", "zero_of_the_shifts": "The blank only adds HfO₂ to HfO₂, which should shift nothing, yet its vacuum step lies 0.26 ± 0.05 V from that of the stack with no layer, for an unknown cause. So the zero of these shifts is unsure by about that much, and those from the blank were mostly more negative than the measured ones.", "threshold_shift_of_all_cells_V": {"mean": -0.595, "standard_error": 0.069, "cells": 121, "mean_from_the_stack_with_no_layer": -0.328}, "r2SCAN": {"vacuum_step_hafnia_less_silica_eV": -0.448, "slab_gap_eV": 1.146, "highest_filled_state_shares": {"O": 0.96, "Si": 0.0, "Hf": 0.04, "Ce": 0.0, "Ac": 0.0}, "lowest_empty_state_shares": {"O": 0.03, "Si": 0.0, "Hf": 0.0, "Ce": 0.97, "Ac": 0.0}, "threshold_shift_V": -1.393, "largest_force_left_eV_per_angstrom": 0.259, "dopants": {"Ac": {"effective_coordination_number": 6.23, "oxygen_bond_angstrom": 2.57, "share_of_its_oxygens_on_Si": 0.23, "share_of_its_oxygens_on_Hf": 0.77}, "Ce": {"effective_coordination_number": 4.69, "oxygen_bond_angstrom": 2.23, "share_of_its_oxygens_on_Si": 0.46, "share_of_its_oxygens_on_Hf": 0.54}}, "Si_O_Si_bridges": 40, "oxygens_on_one_Si": 16, "O_O_bonds": 0}, "structure_from_the_learned_potentials": {"cell_angstrom": [10.5, 10.5, 30.0], "elements": "O Si O Si O O Si Si O Si O Si O O O O Si O O O O Si Si O O O Si O O O O O Si O O O O Si O O O O Si O O Si Si Si O O O Si O O Si O O O O O O Si Si O O O O O Si Si Si Si O Hf O O Hf O O O Hf Hf O O O Hf O Hf O Hf O O Hf O O O O Hf O O O O O Hf Hf O O Hf Hf O O Hf Hf O Hf O O Hf O O O O O O O O Hf O Hf O Hf O O O O O O Hf O O O Hf Hf Hf Ce Ac Ce O O O O O O O Ce Ac Ce O Ce O O O O O O Ce O", "tags": "00111000011111000101011110011001010101110110101111110011011000000000001111222222211212111121222212111111212122222222212111122221112212121111211111111111111111111111111", "positions_angstrom": [[10.264, 2.8, 5.619], [2.263, 7.018, 7.164], [1.696, 5.72, 10.84], [5.762, 8.064, 15.984], [1.704, 3.66, 12.61], [3.798, 2.827, 8.408], [10.419, 5.594, 7.659], [8.931, 3.667, 6.128], [3.517, 6.931, 6.16], [4.176, 8.773, 11.827], [5.416, 1.68, 10.106], [4.057, 2.538, 9.994], [9.437, 6.819, 19.563], [3.839, 7.27, 11.155], [2.628, 7.058, 8.744], [5.298, 7.05, 7.984], [6.586, 6.3, 8.576], [9.53, 8.924, 10.026], [7.691, 7.498, 8.642], [8.701, 6.582, 10.8], [1.378, 5.684, 6.98], [1.278, 9.091, 12.719], [5.432, 0.532, 16.464], [9.432, 2.515, 10.231], [0.571, 10.179, 11.616], [4.754, 1.205, 6.467], [3.985, 2.627, 6.804], [4.431, 9.803, 10.617], [0.703, 7.58, 12.692], [5.816, 10.239, 8.438], [1.142, 0.468, 6.249], [2.913, 9.218, 12.721], [9.658, 3.0, 8.689], [5.402, 3.991, 19.117], [2.437, 2.69, 6.256], [7.589, 3.965, 11.041], [10.167, 6.987, 8.436], [7.462, 5.555, 11.204], [4.092, 3.674, 11.254], [4.246, 4.031, 14.656], [7.506, 3.908, 5.342], [1.652, 8.374, 10.514], [5.724, 0.086, 10.021], [3.308, 9.922, 7.559], [2.36, 2.442, 15.845], [5.055, 7.336, 6.397], [0.572, 9.488, 10.133], [9.049, 7.488, 9.488], [6.294, 5.871, 10.1], [7.021, 10.185, 10.886], [6.963, 5.927, 12.691], [2.864, 2.752, 12.071], [1.452, 8.335, 6.655], [1.031, 9.946, 8.656], [2.441, 6.996, 10.312], [2.743, 1.825, 10.703], [5.306, 8.948, 6.174], [3.761, 2.393, 20.525], [5.508, 8.468, 12.687], [5.923, 6.235, 5.532], [10.247, 4.506, 8.841], [1.723, 9.815, 7.234], [6.281, 4.722, 6.103], [6.855, 5.044, 7.592], [4.933, 3.802, 6.175], [8.547, 2.899, 7.511], [9.44, 5.187, 6.438], [0.447, 2.175, 8.104], [0.943, 2.064, 6.534], [4.836, 10.209, 7.132], [3.633, 2.511, 14.846], [8.924, 3.232, 11.655], [7.231, 7.625, 20.511], [2.826, 7.586, 17.862], [0.606, 6.375, 24.595], [0.601, 8.817, 24.657], [9.355, 2.429, 24.234], [2.352, 6.424, 22.636], [4.101, 6.374, 24.593], [2.353, 1.177, 22.652], [2.352, 7.67, 24.225], [0.723, 5.697, 16.599], [5.678, 0.856, 19.731], [9.352, 9.149, 22.843], [4.692, 7.629, 17.137], [5.855, 2.429, 24.234], [0.594, 4.156, 17.954], [5.79, 2.77, 20.657], [7.658, 2.279, 20.122], [2.544, 8.279, 20.808], [5.849, 6.428, 22.636], [2.792, 5.566, 17.301], [0.605, 5.012, 23.118], [2.353, 3.895, 22.837], [7.604, 8.817, 24.658], [0.603, 3.574, 24.653], [4.259, 0.431, 17.547], [9.352, 7.673, 24.227], [9.466, 1.868, 18.37], [9.116, 9.366, 18.869], [7.766, 10.068, 20.984], [1.233, 7.701, 16.697], [6.69, 6.071, 18.427], [9.294, 8.458, 20.69], [4.103, 10.264, 23.134], [7.282, 4.216, 15.431], [9.356, 6.425, 22.639], [0.653, 2.19, 17.131], [7.604, 10.265, 23.137], [5.854, 3.9, 22.839], [7.604, 1.132, 24.611], [2.353, 2.427, 24.235], [0.603, 10.264, 23.135], [9.357, 3.895, 22.835], [7.606, 5.011, 23.116], [0.606, 1.13, 24.611], [4.101, 8.815, 24.655], [7.873, 0.659, 18.885], [4.104, 1.129, 24.61], [8.791, 7.78, 13.941], [4.176, 5.03, 21.052], [8.615, 2.215, 12.866], [1.966, 1.924, 18.708], [5.854, 9.153, 22.847], [7.606, 3.574, 24.649], [5.854, 1.181, 22.652], [5.852, 7.671, 24.225], [5.594, 6.757, 14.981], [5.905, 9.265, 20.388], [4.976, 1.742, 15.455], [4.103, 5.011, 23.118], [2.352, 9.15, 22.844], [10.151, 0.572, 16.208], [9.354, 1.176, 22.653], [2.596, 9.293, 19.028], [7.601, 6.377, 24.589], [9.89, 3.156, 15.757], [3.486, 0.734, 19.329], [2.171, 6.734, 19.584], [5.505, 9.626, 15.601], [4.102, 3.572, 24.651], [0.918, 5.536, 12.719], [7.989, 7.56, 18.247], [5.861, 6.006, 20.311], [8.336, 5.827, 14.754], [9.22, 4.134, 19.668], [2.48, 4.184, 19.802], [0.803, 9.685, 14.159], [0.221, 5.567, 14.718], [0.758, 4.501, 20.904], [3.433, 1.902, 13.334], [9.318, 6.383, 16.887], [2.816, 6.117, 13.567], [8.273, 10.319, 14.329], [9.924, 9.119, 15.544], [5.204, 4.805, 16.793], [7.67, 9.133, 12.644], [4.592, 7.652, 20.27], [8.449, 1.959, 15.058], [0.669, 9.071, 21.072], [6.927, 1.027, 17.004], [7.28, 4.763, 21.039], [7.367, 7.926, 16.305], [6.627, 9.243, 18.554], [3.941, 9.968, 21.041], [4.627, 5.769, 13.103], [9.671, 4.543, 12.309]]}, "structure_after_r2SCAN": {"cell_angstrom": [10.5, 10.5, 30.0], "elements": "O Si O Si O O Si Si O Si O Si O O O O Si O O O O Si Si O O O Si O O O O O Si O O O O Si O O O O Si O O Si Si Si O O O Si O O Si O O O O O O Si Si O O O O O Si Si Si Si O Hf O O Hf O O O Hf Hf O O O Hf O Hf O Hf O O Hf O O O O Hf O O O O O Hf Hf O O Hf Hf O O Hf Hf O Hf O O Hf O O O O O O O O Hf O Hf O Hf O O O O O O Hf O O O Hf Hf Hf Ce Ac Ce O O O O O O O Ce Ac Ce O Ce O O O O O O Ce O", "tags": "00111000011111000101011110011001010101110110101111110011011000000000001111222222211212111121222212111111212122222222212111122221112212121111211111111111111111111111111", "positions_angstrom": [[10.264, 2.8, 5.619], [2.263, 7.018, 7.164], [1.484, 5.728, 10.767], [5.54, 7.562, 15.78], [1.276, 3.502, 12.389], [3.798, 2.827, 8.408], [10.419, 5.594, 7.659], [8.931, 3.667, 6.128], [3.517, 6.931, 6.16], [4.275, 8.517, 11.734], [5.186, 1.542, 10.22], [3.867, 2.416, 9.966], [9.288, 6.423, 19.325], [3.8, 7.035, 11.11], [2.628, 7.058, 8.744], [5.298, 7.05, 7.984], [6.586, 6.3, 8.576], [9.562, 8.906, 10.071], [7.691, 7.498, 8.642], [8.642, 6.619, 10.823], [1.378, 5.684, 6.98], [1.44, 9.092, 12.679], [5.244, 0.06, 16.103], [9.454, 2.425, 10.199], [0.713, 10.201, 11.606], [4.754, 1.205, 6.467], [3.985, 2.627, 6.804], [4.451, 9.548, 10.515], [0.607, 7.682, 12.863], [5.816, 10.239, 8.438], [1.142, 0.468, 6.249], [3.068, 8.995, 12.676], [9.658, 3.0, 8.689], [5.158, 3.386, 18.807], [2.437, 2.69, 6.256], [7.48, 3.782, 10.814], [10.167, 6.987, 8.436], [7.527, 5.377, 11.171], [3.776, 3.525, 11.243], [4.122, 3.563, 14.327], [7.506, 3.908, 5.342], [1.636, 8.321, 10.576], [5.668, 0.005, 10.025], [3.308, 9.922, 7.559], [2.328, 2.073, 15.726], [5.055, 7.336, 6.397], [0.609, 9.487, 10.141], [9.046, 7.484, 9.49], [6.34, 5.835, 10.093], [6.998, 10.199, 10.864], [6.838, 5.566, 12.627], [2.451, 2.574, 11.905], [1.452, 8.335, 6.655], [1.031, 9.946, 8.656], [2.375, 6.924, 10.289], [2.459, 1.732, 10.482], [5.306, 8.948, 6.174], [3.61, 1.825, 20.33], [5.642, 8.213, 12.507], [5.923, 6.235, 5.532], [10.247, 4.506, 8.841], [1.723, 9.815, 7.234], [6.281, 4.722, 6.103], [6.855, 5.044, 7.592], [4.933, 3.802, 6.175], [8.547, 2.899, 7.511], [9.44, 5.187, 6.438], [0.447, 2.175, 8.104], [0.943, 2.064, 6.534], [4.836, 10.209, 7.132], [3.457, 2.066, 14.571], [8.797, 3.113, 11.555], [7.064, 7.139, 20.231], [2.504, 7.096, 17.5], [0.43, 5.821, 24.336], [0.425, 8.263, 24.398], [9.179, 1.875, 23.975], [2.176, 5.87, 22.378], [3.925, 5.82, 24.335], [2.177, 0.622, 22.394], [2.176, 7.116, 23.967], [0.418, 5.049, 16.351], [5.522, 0.35, 19.431], [9.176, 8.595, 22.585], [4.434, 7.152, 16.895], [5.679, 1.875, 23.976], [0.59, 3.643, 17.897], [5.648, 2.285, 20.4], [7.499, 1.778, 19.812], [2.388, 7.788, 20.495], [5.673, 5.874, 22.377], [2.468, 5.186, 16.744], [0.429, 4.457, 22.86], [2.177, 3.34, 22.578], [7.428, 8.263, 24.4], [0.427, 3.019, 24.394], [4.091, 0.044, 17.21], [9.176, 7.118, 23.968], [9.142, 1.514, 17.84], [8.897, 8.956, 18.594], [7.572, 9.574, 20.738], [0.829, 7.269, 16.441], [6.461, 5.577, 18.219], [9.144, 8.069, 20.417], [3.927, 9.709, 22.876], [7.19, 3.713, 15.309], [9.18, 5.87, 22.381], [0.61, 1.773, 16.955], [7.428, 9.711, 22.878], [5.678, 3.345, 22.581], [7.428, 0.577, 24.353], [2.177, 1.872, 23.976], [0.427, 9.709, 22.876], [9.181, 3.341, 22.576], [7.43, 4.457, 22.857], [0.43, 0.576, 24.352], [3.925, 8.261, 24.396], [7.634, 0.196, 18.549], [3.928, 0.575, 24.351], [8.583, 7.524, 13.818], [4.03, 4.46, 20.794], [8.559, 2.188, 12.838], [1.778, 1.346, 18.555], [5.678, 8.599, 22.588], [7.43, 3.02, 24.39], [5.678, 0.626, 22.394], [5.676, 7.117, 23.967], [5.377, 6.274, 14.742], [5.739, 8.786, 20.15], [4.772, 1.164, 14.987], [3.927, 4.456, 22.859], [2.176, 8.595, 22.585], [10.116, 0.256, 15.924], [9.178, 0.622, 22.395], [2.463, 8.801, 18.708], [7.425, 5.822, 24.331], [10.06, 3.041, 15.614], [3.37, 0.2, 19.04], [2.059, 6.246, 19.245], [5.349, 9.108, 15.329], [3.926, 3.018, 24.392], [0.712, 5.466, 12.626], [7.783, 7.077, 18.058], [5.671, 5.543, 20.107], [8.031, 5.531, 14.673], [8.969, 3.753, 19.296], [2.259, 3.504, 19.796], [1.172, 9.761, 14.144], [-0.143, 5.43, 14.482], [0.503, 3.994, 20.703], [2.965, 1.601, 13.086], [9.037, 5.663, 16.816], [2.636, 5.762, 13.385], [8.41, 10.12, 14.012], [10.145, 8.758, 15.102], [4.893, 4.327, 16.618], [7.728, 8.93, 12.45], [4.42, 7.161, 20.139], [8.47, 1.699, 15.028], [0.519, 8.646, 20.782], [6.729, 0.557, 16.639], [7.043, 4.208, 20.766], [7.134, 7.335, 16.106], [6.41, 8.748, 18.283], [3.766, 9.48, 20.76], [4.479, 5.314, 12.892], [9.365, 4.585, 12.069]]}, "run_times": ["melt and quench of 2 cells with the learned potential PET-MAD, 64 runs (167 atoms): 2,176 to 5,663 s each on 4 vCPUs (AMD EPYC, Intel Xeon).", "r²SCAN relaxation, 126 runs (167 atoms): 623 to 8,731 s each on 16 vCPUs (AMD EPYC, Intel Xeon).", "HSE06 single point, 4 runs (167 atoms): 1,169 to 1,828 s each on 16 vCPUs (AMD EPYC, Intel Xeon).", "r²SCAN relaxation, with no result as it passed its time limit: 21,604 s on 16 vCPUs (Intel Xeon)."]}